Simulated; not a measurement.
{"formula": "Sr(OH)2", "space_group": "Pnma", "property": "lattice thermal conductivity", "of": {"temperature_K": 300}, "method": {"name": "the phonons' Boltzmann equation with three-phonon, four-phonon and isotope scattering, and wave-like tunnelling between branches, on forces from r²SCAN", "program": "Our DFT code, phono3py 4.13 and FourPhonon 1.3, with our own scripts for the force constants", "known_error": "In our tests near 300 K, some in PBEsol, crystals that were too anharmonic for this method or had imaginary modes came out at 0.3 to 4 times the measured value."}, "notes": ["The crystal is taken as perfectly ordered, and any mixing of its elements on one kind of site, as in a solid solution, would usually lower the conductivity, and greatly if their masses differ widely.", "An element's sites are numbered in the order in which the structure lists them.", "Wavevectors q are in the reciprocal axes of the conventional cell.", "The remaining notes are on the crystal's structure and ground state.", "The gap in r²SCAN is typically 20 to 30% too narrow, by our tests."], "caution": "Some of these results are doubtful; see the notes after them.", "structure": {"cell": {"a": 9.833, "b": 3.915, "c": 6.041}, "sites": [["Sr", "4c", 0.1602, 0.25, 0.102], ["O", "4c", 0.3737, 0.25, 0.8706], ["O", "4c", 0.3939, 0.25, 0.3473], ["H", "4c", 0.4093, 0.25, 0.1885], ["H", "4c", 0.4717, 0.25, 0.8718]], "relaxed_in": "r²SCAN", "starting_structure": "a calculated one from the Materials Project"}, "values": {"conductivity_W_per_m_K": null}, "ground_state": {"method": "r²SCAN", "program": "our DFT code", "energy_above_hull_meV_per_atom": 0, "magnetic_order": "none"}, "notes_on_the_results": {"notes": ["The conductivity isn't settled, since the calculation gives its phonons a mean width of 39.1% of their frequencies, counting none as over 100%, which is too wide for the method, whose limit is 8%. That width may be the method's error, since the crystal has stiff bonds, with phonons up to 3782 cm⁻¹, and where such bonds swing, as in a molecular ion, this method can overstate four-phonon scattering. Without four-phonon scattering, whose calculated rates are unsure once they are so high, the mean width would be 3.5%. The fitted force constants give no imaginary phonon.", "The solution itself came to 1.86 W/(m K), as a mean over directions. That and the figures below may be far off, and count as no values. In our tests, crystals that were too anharmonic mostly came out at 0.4 to 0.9 times their measured conductivities, but CuI at 4 times. The force constants were fitted to the forces in 70 randomly displaced supercells, with Born charges found by perturbation theory in our DFT code with r²SCAN.", "By direction, the solution came to 2.17 W/(m K) along a, 1.56 along b and 1.85 along c.", "The heat capacity is 2.37 MJ/(m³ K). In displacements as large as classical thermal motion's, the cubic forces are 22% of the harmonic ones. The strongest bonds set that figure, which says little of a loosely held atom. Over all the modes, most of which carry little heat, the phonons' widths are on average 39.1% of their frequencies, and would be 3.5% without four-phonon scattering. Four-phonon collisions make 60% of the scattering of those that carry the heat.", "Half of the heat is carried by phonons below 50 cm⁻¹, and nine tenths below 119, in a spectrum that reaches 3782 and whose widest gap runs from 1007 to 3579. Half is carried by free paths of over 8.3 nm, in modes that hold 0.73% of the heat capacity. Half is carried by phonons that are faster than 2.6 km/s, and half by those that live longer than 3.0 ps. These medians follow whichever modes still carry the heat, so more scattering can raise them.", "By frequency, in steps of 20 cm⁻¹ from zero, the shares of the heat are 8, 23, 32, 14, 9, 5, 3 and 3%, with 4% above 160. By branch, counted from the lowest at each wavevector, the first 6 carry 20, 21, 28, 8, 6 and 3%, and the other 54 together 13%.", "These are the 8 modes with the largest shares of the heat on this mesh of 385 wavevectors, each with its number of equivalent wavevectors, its frequency, speed and lifetime, and their joint share: branch 3 at q = (0, 0, 1/7), ×2, 41 cm⁻¹, 4.9 km/s, 15 ps, 6.4%; branch 3 at q = (1/5, 0, 1/7), ×4, 48 cm⁻¹, 4.5 km/s, 7.0 ps, 4.0%; branch 3 at q = (0, 1/11, 1/7), ×4, 51 cm⁻¹, 4.4 km/s, 6.6 ps, 3.7%; branch 3 at q = (1/5, 0, 0), ×2, 33 cm⁻¹, 4.7 km/s, 10 ps, 3.3%; branch 2 at q = (0, 0, 1/7), ×2, 20 cm⁻¹, 2.6 km/s, 25 ps, 3.0%; branch 1 at q = (0, 1/11, 0), ×2, 16 cm⁻¹, 2.2 km/s, 36 ps, 2.9%; branch 2 at q = (1/5, 0, 0), ×2, 17 cm⁻¹, 2.4 km/s, 32 ps, 2.7%; branch 3 at q = (0, 1/11, 0), ×2, 38 cm⁻¹, 4.7 km/s, 7.2 ps, 2.7%. The modes nearest Γ also stand for the longer waves that the mesh misses, so their shares, and those of the lowest frequencies, depend on the mesh. The four-phonon rates are sampled at random, so the lifetime and share of a mode that is scattered mostly that way can be far off.", "It would be 169% higher without four-phonon scattering, the same with one isotope of each element, and the same by relaxation times, which treat every collision as resisting the flow. The rise without four-phonon scattering is more than those collisions' share suggests, partly since it rests on modes with little other scattering, which are sampled coarsely. Tunnelling between modes gives 44% of it, or 0.83 W/(m K), which is left out of the shares of the heat above. Our own correction for the longest sound waves, which phono3py's mesh samples poorly, gives 9% of the conductivity. In grains of 100 nm, whose walls scatter every phonon, it is 1.68 W/(m K), or 90% as much. That includes 0.83 W/(m K) of tunnelling, which was calculated again with the walls' scattering added to the modes' widths. Of the heat in those grains, tunnelling aside, half is carried below 56 cm⁻¹ and nine tenths below 132, and the lowest three branches carry 64%. With tunnelling, the conductivity within such a grain is 2.02 W/(m K) along a, 1.41 along b and 1.60 along c. Tunnelling isn't calculated again for the mean values without four-phonon scattering and with one isotope of each element, but is held at 0.83 W/(m K).", "By the fitted force constants, the lowest optical mode at Γ is 62 cm⁻¹, moving the atoms mostly along c, with 73% of its kinetic energy on Sr and 25% on O (16% on O1); and the lowest mode of the waves that double the cell, at q = (1/2, 0, 0), is 40 cm⁻¹, moving the atoms mostly along c, with 72% of its kinetic energy on Sr and 26% on O (14% on O1 and 12% on O2). A mode can be low because its atoms are heavy, so these shares needn't show which atom is held most loosely.", "At 300 K its phonons are strongly damped. Heat then also shifts their frequencies, which is left out, and can change the value by a third or more. The widths and the four-phonon share may be too high, and the conductivity too low, since the crystal has stiff bonds, with phonons up to 3782 cm⁻¹, and where such bonds swing, as in a molecular ion, this method can overstate four-phonon scattering. Hydrogen's zero-point motion is large, and its effect on the force constants is left out. In our test, r²SCAN gave LiH 1.5 times its measured conductivity, and NaH 3 times a pressed pellet's.", "A separate calculation of its harmonic spectrum, by frozen waves, found no imaginary mode at its own wavevectors.", "The remaining notes are on the crystal's structure and ground state.", "An estimate puts this formula's other structure higher. It rests on a stored DFT result in ABINIT's r²SCAN, shifted by a fit to the scale of our DFT code's r²SCAN. Only the shift depends on a structure that a learned potential relaxed."]}, "run_times": {"this_property": ["Drawing of randomly displaced supercells: 2 s on 4 vCPUs (AMD EPYC).", "Our DFT code, r²SCAN single point, 72 runs: from 6 s (60 atoms, 2×2×2 k-mesh) to 13 s (100 atoms, 8 k-points) on 16 vCPUs (AMD EPYC), summing to 11 min.", "Our DFT code, r²SCAN single point, 2 runs (100 atoms, 2 k-points): 16 s each on 4 vCPUs (AMD EPYC).", "Our DFT code, r²SCAN DFPT permittivity and Born charges with their ground state (20 atoms, 40 k-points, further k-points of its own for the field's response): 13 s on 16 vCPUs (AMD EPYC).", "phono3py and FourPhonon, phonon Boltzmann transport with three-phonon scattering and randomly sampled four-phonon processes, after a fit of force constants to given forces (20 atoms, 385 three-phonon q-points): 4.1 min on 16 vCPUs (Intel Xeon).", "Together these used 4.1 vCPU-hours."]}}